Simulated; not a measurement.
{"formula": "CdRh2O4", "space_group": "Fd-3m", "property": "surface energy and band edges", "of": {"face": "(1 1 0)", "terminations": ["Rh, with O at 0.22 Å beneath it as cut", "O, with CdRhO2 at 1.33 Å beneath it as cut"]}, "method": {"name": "r²SCAN on a slab", "program": "dft"}, "notes": ["The cut breaks 11.0 Rh–O (2.05 Å) and 7.3 Cd–O (2.18 Å) bonds per nm², for the two new faces together.", "The slab's two sides differ, so its energy and stress are their means, and any pair of numbers is in the order of the terminations.", "The slab is bare and stoichiometric. A learned potential (PET-OMat) chose its cut.", "The remaining notes are on the crystal's structure and ground state.", "The gap of an oxide of Zn, Cd, In or tetravalent Sn in r²SCAN is often half the real one."], "caution": "Some of these results are doubtful; see the notes after them.", "values": {"mean_surface_energy_J_per_m2": null, "ionisation_energy_eV": null, "electron_affinity_eV": null}, "structure": {"origin_choice": 2, "cell": {"a": 8.795}, "sites": [["Cd", "8a", 0.125, 0.125, 0.125], ["Rh", "16d", 0.5, 0.5, 0.5], ["O", "32e", 0.2679, 0.2679, 0.2679]], "relaxed_in": "r²SCAN", "starting_structure": "a measured one from the Crystallography Open Database", "slab": {"atoms": 84, "thickness_A": 18.7, "surface_cell": {"a": 6.22, "b": 8.8, "gamma": 90.0}}}, "ground_state": {"method": "r²SCAN", "program": "dft", "energy_above_hull_meV_per_atom": 0, "magnetic_order": "none"}, "notes_on_the_results": {"notes": ["As cut, the slab has an electric field inside, from a polar cut or from charge that passes between its sides, and it wasn't relaxed. Another termination of this face needn't have one. Such a field tilts a slab's levels, and makes its energy depend on its thickness. So its figures are unreliable, and none is given as a value."], "on_the_method": {"known_error": "None applies, since it gives no value."}}, "run_times": {"this_property": ["The learned potential PET-OMat, first guess at the structure, which DFT may not use (14 atoms): 12 s on 4 vCPUs (AMD EPYC).", "The learned potential PET-OMat, screening and relaxations of candidate slabs, 3 runs (at most 128 atoms): from 2.6 min (1 face) to 7.6 min (7 faces) on 16 vCPUs (AMD EPYC), summing to 13 min.", "r²SCAN single point, 18 runs: from 14 s (56 atoms, 16 k-points, cell with vacuum) to 7.7 min (168 atoms, 35 k-points, cell with vacuum) on 16 vCPUs, summing to 35 min.", "r²SCAN single point, 8 runs: from 7 s (14 atoms, 80 k-points) to 89 s (14 atoms, 1,323 k-points) on 4 vCPUs, summing to 4.7 min.", "r²SCAN relaxation in a fixed cell, 8 runs (cell with vacuum): from 37 s (84 atoms, 4 k-points, 10 steps) to 3.0 min (168 atoms, 15 k-points, 5 steps) on 16 vCPUs (AMD EPYC), summing to 11 min.", "r²SCAN single point with band energies, 3 runs (cell with vacuum): from 4.0 min (140 atoms, 16 k-points, bands at 16 k-points) to 12 min (168 atoms, 35 k-points, bands at 14 k-points) on 16 vCPUs (Intel Xeon), summing to 23 min.", "r²SCAN single point with band energies, 2 runs (14 atoms, bands at 1 k-point): 7 s (4×4×4 k-mesh) and 8 s (5×5×5 k-mesh) on 4 vCPUs (Intel Xeon).", "HSE06 single point with band energies (14 atoms, 5×5×5 k-mesh, bands at 2 k-points): 20 s on 16 vCPUs (AMD EPYC).", "HSE06 single point, 2 runs (84 atoms, cell with vacuum): 2.2 min (4 k-points) and 11 min (8 k-points) on 16 vCPUs.", "Together these used 26 vCPU-hours.", "These runs were for 7 cuts of its faces together."]}}